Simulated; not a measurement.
{"title": "On CaF₂(111), one Ca atom takes 2 NH₃", "sort": "ligand addition", "process": "A model of a step in thermal atomic layer etching. Materials and reagents are varied systematically, so this pair needn't be a known or workable etch.", "surface": "CaF₂(111). The reacting atom is one of the top Ca atoms, chosen for its low coordination. It starts with 7 F as neighbours, of which no F is terminal.", "notation": "Each energy is that of its equation's right side less the left, so it's negative where energy is released. What isn't in square brackets is a gas.", "series": [{"series": "On fluorides and fluorinated surfaces, a metal atom takes 2 NH₃", "what_changes": "the surface", "here": "CaF₂(111)"}, {"series": "On the (111) face of a fluorite difluoride, a metal atom takes 2 NH₃", "what_changes": "the compound", "here": "CaF₂"}, {"series": "On CaF₂(111), one Ca atom takes 2 of a neutral base", "what_changes": "the ligand", "here": "NH₃"}, {"series": "On CaF₂(111), one Ca atom takes one NH₃ after another", "what_changes": "their number", "here": 2}], "method": {"slab": "The slab was cut from the crystal, at r²SCAN+rVV10's lattice, as a stoichiometric and nonpolar one whose ending the learned potential PET-MAD chose. Both its sides were relaxed in r²SCAN+rVV10 before its lowest atoms were held. For this record DFT relaxed all but the 24 held atoms of the slab's 108 (Ca₃₆F₇₂), in a periodic cell of 13.27 by 13.27 Å at 60° (1.52 nm²) that is 27.5 Å high.", "dft": "Plane-wave PAW DFT in our DFT code, with a cutoff of 570 eV (around which the plane waves fade out), the Γ point alone, Gaussian smearing of 0.02 eV and a dipole correction. Each gas is one molecule in a box, at the same cutoff. Structures were converged on r²SCAN+rVV10's own forces, to 0.03 eV/Å unless a doubt says otherwise, by our optimiser, in which a learned potential only chooses the next point. Each energy is then a single point with a search for lower electronic states, magnetic ones included. The values in HSE06-D3(BJ), rev-vdW-DF2, RPBE and ωB97M-V are such single points on r²SCAN+rVV10's structures, and not those methods' own minima or saddles. RPBE has no dispersion term, so can put a state that dispersion binds, as it does a large adsorbed molecule, far too high.", "search": "Each changed surface was searched with the potential PET-MAD-S 1.6, learned from r²SCAN without spin, with D3(BJ) added, in 144 to 480 relaxations from random starts, short hot dynamics, ligands placed anew and hops of anions. Only forms in which every ligand is whole and bonded to the reacting atom, and no other metal atom has moved by over 1.6 Å, were counted. Those counts include a deeper search, from new starts and with more moves of anions, for the surface without its Ca atom and 2 F. The vacancy was also searched without the limit on moves, which gained 0.1 eV at most. Molecules' shapes and spins were searched with the learned potential OrbMol-v2. DFT relaxed the lowest one or few of each, and its own lowest is given. A lower form may exist.", "crystal": "The bulk crystal is CaF₂ in the space group Fm-3m, relaxed in r²SCAN+rVV10, with a 7×7×7 mesh of k-points."}, "known_errors": ["This sort of step hasn't been checked against measurements on surfaces.", "A search with twice the effort and another seed led DFT to a form of one of the changed surfaces over 0.1 eV lower in 11 of 46 repeated cases (by up to 1.33 eV). Those repeats were made without any deeper search. On halides, slabs with 1.5 to 2.1 times the atoms changed 12 cases' energies by 0.076 eV on average (2.1% of their mean size), and by at most 0.22. VASP, on the same structures and where it found the same total moments, changed 26 cases' energies by 0.035 eV on average (1.3% of their mean size), and by at most 0.18. A finer k-mesh changed 24 cases' energies by 0.007 eV on average (0.2% of their mean size), and by at most 0.08.", "With two or more ligands on the atom, one search alone can miss a far lower form. ", "Molecules and crystals passed our check of the changes between like cases, against measured or tabulated enthalpies, which include the vibrations that these energies lack. r²SCAN+rVV10's mean errors, with their shares of the enthalpies' mean size, were 0.17 eV (5%) for 19 sublimations of halides, 0.10 eV (9%) for 13 gaseous dimers and adducts, 0.31 eV (33%) for 9 gas reactions that each exchange two to four F for Cl (half of it from InF₃ alone) and 0.33 eV (35%) for 4 reactions that form gaseous acetylacetonates. In the first two groups its values mostly lie above the enthalpies. On r²SCAN+rVV10's structures the four shares were 4, 8, 50 and 52% in HSE06-D3(BJ); 11, 10, 39 and 46% in rev-vdW-DF2; 43, 42, 41 and 53% in RPBE; 4, 5, 35 and 24% in ωB97M-V.", "Energies are electronic ones, extrapolated to no smearing, with no zero-point, thermal or entropy terms and no spin–orbit coupling. They hold for this slab and coverage, and the slab's size wasn't varied for this case.", "These are differences between minima. No barrier was calculated, nor any decomposition of the ligands, and each gas is the one written molecule, though some would condense or form larger ones."], "values": [{"quantity": "energy for the atom to leave as its plain halide", "definition": "[the starting surface] → [the surface without its Ca atom and 2 F] + CaF₂", "eV": {"r²SCAN+rVV10": 6.55, "HSE06-D3(BJ)": 6.46, "rev-vdW-DF2": 5.92, "RPBE": 4.75, "ωB97M-V": 6.66}, "agreement": "The 4 methods with dispersion agree on the sign, and span 0.74 eV, or 11% of r²SCAN+rVV10's value. RPBE, without dispersion, has the same sign as r²SCAN+rVV10."}, {"quantity": "energy of the whole removal from this site", "definition": "[the starting surface] + 2 NH₃ → [the surface without its Ca atom and 2 F] + CaF₂(NH₃)₂", "eV": {"r²SCAN+rVV10": 4.69, "HSE06-D3(BJ)": 4.62, "rev-vdW-DF2": 4.18, "RPBE": 3.3, "ωB97M-V": 4.81}, "agreement": "The 4 methods with dispersion agree on the sign, and span 0.63 eV, or 13% of r²SCAN+rVV10's value. RPBE, without dispersion, has the same sign as r²SCAN+rVV10."}, {"quantity": "energy of the whole removal from the bulk crystal", "definition": "[one Ca atom's share of the bulk crystal] + 2 NH₃ → CaF₂(NH₃)₂", "eV": {"r²SCAN+rVV10": 2.75, "HSE06-D3(BJ)": 2.74, "rev-vdW-DF2": 2.39, "RPBE": 1.75, "ωB97M-V": 2.75}, "agreement": "The 4 methods with dispersion agree on the sign, and span 0.36 eV, or 13% of r²SCAN+rVV10's value. RPBE, without dispersion, has the same sign as r²SCAN+rVV10."}], "notes": ["DFT gave no minimum for the Ca atom with 2 NH₃ on it. As it relaxed the proposed forms, a ligand was no longer bonded to the reacting atom. So the values that need it aren't given."], "states": {"about": "All of these are r²SCAN+rVV10's, unless a key names another method. An atom's number is its place in the cell, and a bonded neighbour is any atom within about 1.3 times the sum of the covalent radii. A slab's gap and edges are those of the whole thin slab at its k-points, surface states and underside included, so they aren't the material's own. Where a molecule has no bound empty level, its LUMO is a state of its box. The dipole is the whole cell's, and is positive where its positive end is on top. Numbers differ from state to state. Positions are those of the reacting atom, its ligands and their bonded neighbours, or of the atoms around a vacancy, with the vacuum along +z.", "each": [{"state": "the starting surface", "formula": "Ca₃₆F₇₂", "bonded_neighbours_Å": {"Ca16": "F64 2.33, F96 2.35, F65 2.35, F86 2.35, F84 2.35, F67 2.35, F87 2.35"}, "bonds_that_tie_it_to_the_surface_Å": {"Ca16": [2.33, 2.35, 2.35, 2.35, 2.35, 2.35, 2.35]}, "bader_charges_e": {"Ca16": 1.7}, "gap_eV": {"r²SCAN+rVV10": 7.54, "HSE06-D3(BJ)": 8.63}, "band_edges_from_the_vacuum_eV": {"r²SCAN+rVV10": {"highest_filled": -8.5, "lowest_empty": -0.96}, "HSE06-D3(BJ)": {"highest_filled": -9.56, "lowest_empty": -0.93}}, "dipole_e_Å": 0.03, "positions_Å": "Ca16 9.95 9.58 13.05; F64 9.95 9.58 10.71; F65 7.74 9.58 12.25; F67 11.06 7.66 12.26; F84 11.06 11.49 12.26; F86 8.85 7.66 13.84; F87 12.16 9.58 13.84; F96 8.85 11.49 13.85"}, {"state": "the surface with 1 NH₃ on its Ca atom", "formula": "Ca₃₆NH₃F₇₂", "bonded_neighbours_Å": {"Ca16": "F84 2.36, F65 2.36, F67 2.37, F96 2.42, F86 2.42, F87 2.42, F64 2.44, N109 2.53"}, "bonds_that_tie_it_to_the_surface_Å": {"Ca16": [2.36, 2.36, 2.37, 2.42, 2.42, 2.42, 2.44]}, "ligands'_bonds_to_metal_atoms_Å": ["NH₃: N109–Ca16 2.53"], "rise_from_its_starting_place_Å": 0.12, "bader_charges_e": {"Ca16": 1.69, "N109": -1.11, "sum over the ligands": 0.04}, "gap_eV": {"r²SCAN+rVV10": 6.57, "HSE06-D3(BJ)": 7.35}, "dipole_e_Å": 0.37}, {"state": "NH₃", "formula": "NH₃", "bader_charges_e": {"N1": -1.05}}, {"state": "the surface without its Ca atom and 2 F", "formula": "Ca₃₅F₇₀", "other_starts_relaxed_by_dft_lie_higher_by_eV": [0.26, 0.45], "bonded_neighbours_Å": {"F64": "Ca30 2.25, Ca35 2.25, Ca14 2.38", "F63": "Ca14 2.24, Ca31 2.25, Ca15 2.25", "F66": "Ca21 2.21, Ca23 2.29, Ca15 2.33", "F83": "Ca32 2.21, Ca33 2.29, Ca31 2.33", "F93": "Ca33 2.21, Ca23 2.21", "Ca23": "F93 2.21, F66 2.29, F84 2.37, F37 2.38, F44 2.39, F48 2.43, F86 2.49", "Ca33": "F93 2.21, F83 2.29, F85 2.37, F72 2.38, F44 2.39, F70 2.43, F92 2.49", "Ca35": "F71 2.22, F64 2.25, F74 2.26, F87 2.30, F78 2.31, F90 2.33"}, "gap_eV": {"r²SCAN+rVV10": 6.36, "HSE06-D3(BJ)": 7.39}, "dipole_e_Å": 0.2, "positions_Å": "Ca23 -0.04 7.70 13.10; Ca33 -0.04 11.45 13.10; Ca35 6.43 11.42 12.96; F63 9.95 9.58 10.56; F64 7.56 9.57 12.35; F66 -2.18 7.48 12.32; F83 -2.18 11.68 12.31; F93 -0.58 9.58 14.14"}, {"state": "CaF₂(NH₃)₂", "formula": "CaN₂H₆F₂", "bonded_neighbours_Å": {"Ca1": "F3 2.05, F2 2.05, N4 2.52, N8 2.52, H11 2.56, H7 2.57"}, "bader_charges_e": {"Ca1": 1.62, "F2": -0.84, "F3": -0.84, "N4": -1.16, "N8": -1.16}, "homo_lumo_gap_eV": {"r²SCAN+rVV10": 5.98, "HSE06-D3(BJ)": 6.78}, "positions_Å": "Ca1 7.90 8.74 9.09; F2 6.12 9.09 8.14; F3 8.48 8.07 10.93; N4 9.50 10.49 9.94; H5 9.17 11.39 10.26; H6 10.46 10.63 9.64; H7 9.51 9.86 10.74; N8 8.09 7.54 6.88; H9 8.03 6.53 6.81; H10 8.62 7.85 6.07; H11 7.14 7.91 6.78"}, {"state": "CaF₂", "formula": "CaF₂", "bonded_neighbours_Å": {"Ca1": "F3 1.98, F2 1.98"}, "bader_charges_e": {"Ca1": 1.65, "F3": -0.82}}]}, "run_times": ["r²SCAN+rVV10 relaxation in our DFT code, with the learned potential PET-MAD choosing the steps, 9 runs (105 to 116 atoms): 29 to 193 s each on 16 vCPUs (AMD EPYC).", "r²SCAN+rVV10 single point in our DFT code, with a search for lower electronic states, 9 runs (105 to 116 atoms): 48 to 77 s each on 16 vCPUs (AMD EPYC).", "search for low forms with the learned potential PET-MAD and D3(BJ), 7 runs (105 to 116 atoms): 1,437 to 3,940 s each on 16 vCPUs (AMD EPYC).", "search for low forms with the learned potential PET-MAD and D3(BJ) (108 atoms): 2,636 s on 32 vCPUs (AMD EPYC).", "rev-vdW-DF2 single point in our DFT code, with a search for lower electronic states, 4 runs (105 to 112 atoms): 33 to 56 s each on 16 vCPUs (AMD EPYC).", "RPBE single point in our DFT code, with a search for lower electronic states, 4 runs (105 to 112 atoms): 28 to 34 s each on 16 vCPUs (AMD EPYC).", "HSE06-D3(BJ) single point in our DFT code, with a search for lower electronic states (108 atoms): 13 s on one H100.", "ωB97M-V single point in our DFT code, with a search for lower electronic states, 4 runs (105 to 112 atoms): 31 to 41 s each on one H200.", "HSE06-D3(BJ) single point in our DFT code, with a search for lower electronic states, 3 runs (105 to 112 atoms): 15 to 19 s each on one H200.", "search for a molecule's low forms with the learned potential OrbMol-v2, 3 runs (3 to 11 atoms): 8 to 26 s each on 8 vCPUs (AMD EPYC).", "r²SCAN+rVV10 relaxation of a molecule in our DFT code, with the learned potential OrbMol-v2 choosing the steps, 3 runs (3 to 11 atoms): 15 to 31 s each on 16 vCPUs (AMD EPYC).", "r²SCAN+rVV10 single point of a molecule in our DFT code, with a search for lower electronic states, 3 runs (3 to 11 atoms): 32 to 209 s each on 8 vCPUs (AMD EPYC, Intel Xeon).", "rev-vdW-DF2 single point of a molecule in our DFT code, with a search for lower electronic states, 3 runs (3 to 11 atoms): 20 to 59 s each on 8 vCPUs (AMD EPYC, AMD EPYC 9755).", "RPBE single point of a molecule in our DFT code, with a search for lower electronic states, 3 runs (3 to 11 atoms): 10 to 29 s each on 8 vCPUs (AMD EPYC, AMD EPYC 9755).", "HSE06-D3(BJ) single point of a molecule in our DFT code, with a search for lower electronic states, 2 runs (3 to 4 atoms): 23 to 27 s each on 8 vCPUs (AMD EPYC).", "ωB97M-V single point of a molecule in our DFT code, with a search for lower electronic states, 2 runs (3 to 4 atoms): 57 to 68 s each on 8 vCPUs (AMD EPYC).", "HSE06-D3(BJ) single point of a molecule in our DFT code, with a search for lower electronic states (11 atoms): 95 s on 16 vCPUs (Intel Xeon).", "ωB97M-V single point of a molecule in our DFT code, with a search for lower electronic states (11 atoms): 115 s on 16 vCPUs (Intel Xeon).", "r²SCAN+rVV10 single point of the bulk crystal in our DFT code, with a search for lower electronic states (3 atoms): 4 s on 16 vCPUs (AMD EPYC).", "rev-vdW-DF2 single point of the bulk crystal in our DFT code, with a search for lower electronic states (3 atoms): 3 s on 16 vCPUs (AMD EPYC).", "RPBE single point of the bulk crystal in our DFT code, with a search for lower electronic states (3 atoms): 4 s on 16 vCPUs (AMD EPYC).", "HSE06-D3(BJ) single point of the bulk crystal in our DFT code, with a search for lower electronic states (3 atoms): 34 s on 16 vCPUs (AMD EPYC).", "ωB97M-V single point of the bulk crystal in our DFT code, with a search for lower electronic states (3 atoms): 17 s on one H200."]}